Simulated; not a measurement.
{"formula": "CmP5", "space_group": "P2_1/m", "property": "electric field gradients and quadrupole couplings", "method": {"name": "r²SCAN", "program": "dft", "known_error": "In our tests on 74 crystals, none a known magnet or with a U, 83 quadrupole couplings lay typically 10% from the measured ones, but small ones can be far off, and in four salts with nearly degenerate d orbitals Fe's Mössbauer splittings were mostly 1.6 to 3 times too large."}, "notes": ["The gradients are for atoms at rest. Vzz is the tensor's principal value of largest size. A site's number counts its element's sites in the structure's order.", "Spin–orbit coupling is left out, which can move the gradients at and beside Cm. In our tests it moved some heavy elements' by next to nothing, and Bi's in Bi₂Se₃ by over half.", "The gradients are those of the magnetic state, whose order, uneven filling of the orbitals or slight distortion can give a site a gradient or an asymmetry that the structure's symmetry forbids. Where it makes a site's atoms differ, the largest is given.", "The remaining notes are on the crystal's structure and ground state.", "Nearly all the compounds of Cm from which the hull is built are copies of like elements' compounds, so a missing competing phase is likelier than usual.", "r²SCAN can choose the wrong magnetic order, or give one to a crystal that really has none."], "caution": "The crystal's structure or ground state is in some doubt; see the notes after the results.", "structure": {"cell": {"a": 5.006, "b": 9.5, "c": 5.415, "beta": 102.45}, "sites": [["Cm", "2e", 0.0088, 0.25, 0.3508], ["P", "2e", 0.287, 0.25, 0.901], ["P", "4f", 0.2913, 0.5307, 0.402], ["P", "4f", 0.3843, 0.591, 0.0452]], "relaxed_in": "r²SCAN", "starting_structure": "a guess, made by putting other elements into another crystal's structure, with its cell estimated from like compounds, by learned potentials and a fit to DFT's volumes"}, "values": {"sites": {"Cm": {"Vzz_1e21_V_per_m2": null}, "P1": {"Vzz_1e21_V_per_m2": -10.9, "asymmetry": 0.48, "Vzz_axis": "along c"}, "P2": {"Vzz_1e21_V_per_m2": -10.3, "asymmetry": 0.75, "Vzz_axis": "at 89° to its shortest bond (to P)"}, "P3": {"Vzz_1e21_V_per_m2": -8.04, "asymmetry": 0.11, "Vzz_axis": "at 60° to its shortest bond (to P)"}}}, "ground_state": {"method": "r²SCAN", "program": "dft", "energy_above_hull_meV_per_atom": 0, "magnetic_order": "antiferromagnetic"}, "notes_on_the_results": {"notes": ["In 10²¹ V/m², Vzz comes out as +23.4 (asymmetry 0.33) at Cm. That isn't given as a value, since the f shell may be partly filled, and this calculation can't be relied on for which of its orbitals are filled.", "By Löwdin's projections, P1's p orbital along the axis of Vzz holds 1.52 electrons, and the two across it 1.04 each on average; P2's p orbital along the axis of Vzz holds 1.51 electrons, and the two across it 1.03 each on average; P3's p orbital along the axis of Vzz holds 1.35 electrons, and the two across it 0.99 each on average. These counts move charge from anions to cations, so they compare only between sites with like neighbours, and to about 0.03 electron. In our tests such counts followed large changes of a gradient, but not always those of about 10%.", "The remaining notes are on the crystal's structure and ground state.", "In r²SCAN, a gap as narrow as this crystal's is often half the real one, or less."]}, "run_times": {"this_property": ["r²SCAN single point with electric field gradients (24 atoms, 90 k-points, spin-polarised): 33 s on 16 vCPUs (Intel Xeon).", "r²SCAN single point (24 atoms, 90 k-points, spin-polarised): 49 s on 16 vCPUs (Intel Xeon).", "Together these used 22 vCPU-minutes."]}}